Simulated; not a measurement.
{"formula": "Cu2GaAlSe2S2", "space_group": "C2", "property": "doping limits", "method": {"name": "r²SCAN supercells of the charged native defects, at one k-point, corrected for their size, and set against HSE06's band edges", "program": "VASP 6.6.1, with our DFT code for the band edges and the permittivity, and pydefect 0.10.1 for the correction", "known_error": "Where two crystals' limits differed by 0.75 eV or more, the one with the lower value had reached the higher measured carrier density in 26 of 26 p-type pairs, mostly against three oxides, and 36 of 47 n-type ones, and in wide gaps the limits can be too hopeful by 0.7 eV or more."}, "notes": ["A limit is the Fermi level at which the first of these native defects costs nothing, and says nothing of whether a dopant dissolves or is shallow.", "The remaining notes are on the crystal's structure and ground state.", "r²SCAN puts Cu's and Ag's filled d levels too high, so such a compound's gap is typically 0.6 to 1.1 eV too narrow, and can close."], "structure": {"cell": {"a": 7.705, "b": 10.788, "c": 5.462, "beta": 135.1}, "sites": [["Cu", "2a", 0, 0, 0], ["Cu", "2b", 0, 0.2795, 0.5], ["Ga", "2a", 0, 0.5131, 0], ["Al", "2b", 0, 0.7711, 0.5], ["Se", "4c", 0.2442, 0.1417, 0.9971], ["S", "4c", 0.249, 0.8897, 0.5072]], "relaxed_in": "r²SCAN", "starting_structure": "a calculated one from the Materials Project"}, "values": {"host_band_gap_eV": 2.17, "p_type_limit_above_valence_band_eV": -0.17, "n_type_limit_below_conduction_band_eV": 0.9, "growth_for_these_limits": "the best for each doping"}, "ground_state": {"method": "r²SCAN", "program": "our DFT code", "energy_above_hull_meV_per_atom": 30, "magnetic_order": "none"}, "notes_on_the_results": {"notes": ["The limits are from vacancies of Cu, Ga, Al, Se and S; interstitial Cu, Ga, Al, Se and S; the antisites S on Cu, S on Ga, S on Al, Se on Cu, Se on Ga, Se on Al, Cu on S, Cu on Se, Ga on S, Ga on Se, Ga on Cu, Al on S, Al on Se, Al on Cu, Cu on Ga, Cu on Al and Ga on Al. Net charges are in brackets, with any spin. With its electrons paired, each is taken at its usual charges, or, if it has none, at growing charges of both signs, up to one that is too great for it, and beyond 4 only as far as its ions' full charges lead. Unpaired electrons are tried where one of those states has a level for them. A listed state needn't be the defect's stable one anywhere in the gap, and at a high charge may include carriers that the host traps beside it. The supercell has 48 atoms, and its images lie 10.2 Å apart. There, at one mean-value k-point, away from Γ, VASP relaxed 148 defect structures with PBEsol, and then, with r²SCAN, each defect's best at each charge that it held. A relaxation stops, often at its first step in the second functional, once it is predicted to gain under 4 meV more in the first or 8 meV in the second, and that gain is counted. One that runs out of steps may have up to 50 meV left. The size correction (after Kumagai and Oba) uses a static permittivity of 9.2 to 9.9 by axis.", "Aligned by the mean electrostatic potential, HSE06's valence-band top lies 0.70 eV below r²SCAN's, and its conduction-band bottom 0.13 eV above r²SCAN's, whose gap is 1.34 eV with the supercell's settings. The chemical potentials are bounded by the crystal's competing phases, calculated in our DFT code with r²SCAN at 0 K. Any lower form of its own formula is ignored. These energies put the crystal 30 meV per atom above its competing phases of other formulas, which is within the functional's error, so it is taken as level with them, which narrows the chemical potentials' range or fixes them.", "p-type limit: −0.17 eV, counted from the valence-band top into the gap, and so inside the band. Only with the Fermi level there would Ga on Cu (2+) cost nothing. By HSE06's edges that is too near the edge to tell whether p-type doping is hindered. This is with chemical potentials, counted from the elements at 0 K, of −0.48 eV for Cu, −1.82 eV for Ga, −2.86 eV for Al, 0.00 eV for Se and −0.27 eV for S, in equilibrium with elemental Se, solid CuAlS₂ from the Materials Project, solid CuGaSe₂ from the Materials Project, solid CuGaS₂ from the Materials Project and solid Cu₂GaSe₃ from OQMD. The limit depends on how stable solid Cu₂GaSe₃ really is, for which only a predicted structure was used.", "In that growth, with the Fermi level at the valence-band top, the formation energies, in the order in which the donors would pin it, are 0.35 eV for Ga on Cu (2+), 0.51 eV for Al on Cu (2+), 2.91 eV for interstitial Ga (3+), 3.04 eV for interstitial Al (3+), 1.11 eV for interstitial Cu (+), 2.23 eV for the Se vacancy (2+), 1.12 eV for Se on Al (+), 2.34 eV for the S vacancy (2+), 1.19 eV for Se on Ga (+), 3.94 eV for Ga on Se (3+), 2.98 eV for interstitial Ga (2+, spin 1/2), 1.65 eV for Ga on Cu (+, spin 1/2), 5.07 eV for Ga on S (3+), 1.74 eV for S on Al (+), 5.38 eV for Al on Se (3+), 1.85 eV for Se on Cu (+), 1.96 eV for S on Ga (+), 6.43 eV for Al on S (3+), 4.31 eV for interstitial Al (2+, spin 1/2), 4.42 eV for Ga on S (2+, spin 1/2), 4.45 eV for Ga on Se (2+, spin 1/2), 2.26 eV for S on Cu (+), 5.84 eV for Al on Se (2+, spin 1/2), 2.93 eV for Cu on S (+), 2.98 eV for Cu on Se (+), 3.39 eV for the Se vacancy (+, spin 1/2), 3.47 eV for interstitial Ga (+), 3.67 eV for the S vacancy (+, spin 1/2), 3.93 eV for Ga on Se (+), 4.22 eV for Ga on S (+), 5.37 eV for Al on Se (+) and 5.66 eV for Al on S (+). Where a defect costs more at a greater charge, by these energies it never takes that charge with the Fermi level in the gap. Ga on Cu (2+) has 2 S at 2.34 Å and 2 Se at 2.42 Å, where Cu had 2 S at 2.29 Å and 2 Se at 2.43 Å.", "n-type limit: 0.90 eV, counted from the conduction-band bottom into the gap. With the Fermi level there, the Cu vacancy (−), Cu on Ga (−, spin 1/2) and Cu on Al (−, spin 1/2) cost nothing. This is with chemical potentials, counted from the elements at 0 K, of 0.00 eV for Cu, −1.24 eV for Ga, −2.06 eV for Al, −0.53 eV for Se and −0.91 eV for S, in equilibrium with elemental Cu, solid CuAlS₂ from the Materials Project and solid CuGaSe₂ from the Materials Project.", "In that growth, with the Fermi level at the conduction-band bottom, the formation energies, in the order in which the acceptors would pin it, are −0.90 eV for the Cu vacancy (−), −0.90 eV for Cu on Ga (−, spin 1/2), −0.90 eV for Cu on Al (−, spin 1/2), −1.59 eV for Cu on Al (2−), −1.59 eV for Cu on Ga (2−), −0.98 eV for the Al vacancy (3−), −0.91 eV for the Ga vacancy (3−), 0.17 eV for the Al vacancy (2−, spin 1/2), 0.25 eV for the Ga vacancy (2−, spin 1/2), 1.32 eV for Ga on Al (2−), 1.48 eV for the S vacancy (2−), 2.39 eV for Cu on Se (3−), 1.63 eV for the Se vacancy (2−), 2.49 eV for Cu on S (3−), 0.83 eV for Ga on Al (−, spin 1/2), 3.68 eV for Cu on S (4−, spin 1/2), 3.73 eV for Ga on S (4−, spin 1/2), 2.93 eV for Ga on S (3−), 2.07 eV for interstitial S (2−), 4.93 eV for Al on S (4−, spin 1/2), 2.64 eV for interstitial Se (2−), 2.69 eV for Cu on S (2−, spin 1/2), 4.17 eV for Al on S (3−), 4.38 eV for Ga on Se (3−), 3.43 eV for Ga on S (2−, spin 1/2), 1.78 eV for the S vacancy (−, spin 1/2), 1.83 eV for the Se vacancy (−, spin 1/2), 3.68 eV for Ga on Se (2−, spin 1/2), 5.80 eV for Al on Se (3−), 2.15 eV for Cu on Se (−), 2.24 eV for interstitial S (−, spin 1/2), 4.58 eV for Al on S (2−, spin 1/2), 2.34 eV for Cu on S (−), 5.07 eV for Al on Se (2−, spin 1/2), 2.82 eV for interstitial Se (−, spin 1/2), 3.47 eV for Ga on S (−), 3.54 eV for Ga on Se (−, spin 1), 4.84 eV for Al on S (−) and 4.86 eV for Al on Se (−, spin 1). Where a defect costs more at a greater charge, by these energies it never takes that charge with the Fermi level in the gap. Around the Cu vacancy (−), its 2 nearest S (at first 2.29 Å away) move by under 0.05 Å on average, and its 2 nearest Se (at first 2.43 Å away) move about 0.15 Å inwards.", "S on Cu (3+), S on Cu (2+), S on Ga (3+), S on Ga (2+), S on Al (3+), S on Al (2+), Se on Cu (3+), Se on Cu (2+), Se on Ga (3+), Se on Ga (2+), Se on Al (3+), Se on Al (2+), Cu on S (3+), Cu on S (2+), Cu on Se (3+), Cu on Se (2+), Ga on S (5+), Ga on S (4+), Ga on Se (5+), Ga on Se (4+), Al on S (5+), Al on S (2+), Al on S (4+), Al on Se (5+) and Al on Se (4+) are left out, since each doesn't hold that charge here, and takes electrons from the valence band or from distant atoms. The S vacancy (3−) is left out, since it doesn't hold that charge here, and gives electrons to the conduction band or to distant atoms. Whether a defect holds a charge was tested only in PBEsol or r²SCAN, so a state that is left out might be held with the Fermi level between r²SCAN's band edge and HSE06's. The p-type limit lies beyond r²SCAN's own band edge, so such a state could pin the Fermi level sooner. A hole or an electron in a wide orbital that is made of a band's own states is taken to move with that band's edge from r²SCAN to HSE06. The formation energies above include that change, which is 1.40 eV for Ga on S (3+), 0.70 eV for Ga on S (2+, spin 1/2), 0.70 eV for Ga on Se (2+, spin 1/2), 1.40 eV for Al on S (3+), 0.70 eV for the Ga vacancy (2−, spin 1/2), 0.70 eV for the Al vacancy (2−, spin 1/2) and 0.13 eV for Ga on Al (−, spin 1/2)."]}, "run_times": {"this_property": ["Our DFT code, r²SCAN single point (8 atoms, 75 k-points): 11 s on 4 vCPUs (Intel Xeon 6975P-C).", "Our DFT code, HSE06 single point with band energies (8 atoms, 112 k-points, bands at 3 k-points): 2.0 min on 16 vCPUs (AMD EPYC).", "Our DFT code, r²SCAN single point with band energies (8 atoms, 128 k-points, bands at 4 k-points): 14 s on 4 vCPUs (AMD EPYC).", "Our DFT code, r²SCAN DFPT Γ-point phonons, permittivity and Born charges with their ground state (8 atoms, 128 k-points, further k-points of its own for the field's response): 93 s on 16 vCPUs (AMD EPYC).", "pydefect, finite-size charge corrections, 223 runs: 1 to 3 s each on 4 vCPUs, summing to 7.7 min.", "Its runs, timed or not, include those on the perfect crystal, and any on an element, but not those behind its hull of competing phases."]}}